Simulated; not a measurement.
{"formula": "Ca5InAl5", "space_group": "P-6m2", "property": "optical response and colour of a metal", "method": {"name": "r²SCAN", "program": "dft", "known_error": "In our tests on 21 metals, its reflectance near 633 nm missed the measured one by 4 percentage points in the median, but by 19 to 28 in copper, TiN and AuAl₂, and in an earlier test by 38 in VN."}, "notes": ["The spectrum is that of independent particles, without local fields or spin–orbit coupling. The free electrons' damping isn't calculated, but taken as 0.1 eV. The transitions between bands are smeared by 0.1 eV, and their lifetimes, which would smooth peaks and dips, are left out.", "A reflectance is a flat surface's at normal incidence, and the colour is that of its mirror reflection in daylight. They and ε are means over polarisations. The film is free-standing and has that mean ε, and the sunlight is AM1.5G. The sphere is far smaller than the wavelength, and a value for a range is a mean over photon energy.", "The lowest plasmon is taken as the first energy at which ε₁ rises through zero with an ε₂ under 2, or under 5 if that zero is sharp. The strongest peak of energy loss can lie far higher. Over 8 eV ε₁ often grazes zero, so the plasmon can be many eV wide, and another zero could have counted. Its energy hasn't been tested against measurement."], "values": {"unscreened_plasma_energy_of_free_electrons_eV": 2.98, "polarisation_of_plasmon_and_onset": "none, as they are those of the mean ε", "lowest_plasmon_eV": 11.9, "interband_onset_eV": null, "reflectance_percent": {"450 nm": 56, "550 nm": 54, "633 nm": 56, "650 nm": 56}, "permittivity_at_633_nm": {"ε1": -3.6, "ε2": 17}, "interband_ε2": {"0.5 eV": 65, "0.75 eV": 44, "1 eV": 37, "1.25 eV": 27, "1.5 eV": 22, "2 eV": 17, "3 eV": 11, "5 eV": 4.2}, "plasmonic_quality_−ε1/ε2_at_633_nm": 0.21, "colour_CIELAB": {"L*": 79, "a*": 1, "b*": 0, "C*": 2}, "sunlight_absorbed_by_an_opaque_piece_percent": 41, "daylight_through_a_10_nm_film_percent": 27, "width_of_hyperbolic_range_eV": 0.0, "absorption_of_a_small_sphere_in_water_um2_per_um3": {"400 to 700 nm": 19, "700 to 1350 nm": 5.9}, "mean_interband_ε2_from_800_to_2500_nm": 37}, "structure": {"cell": {"a": 5.588, "c": 10.358}, "sites": [["Ca", "1a", 0, 0, 0], ["Ca", "2h", "1/3", "2/3", 0.3272], ["Ca", "2i", "2/3", "1/3", 0.1881], ["In", "1c", "1/3", "2/3", 0], ["Al", "2g", 0, 0, 0.2944], ["Al", "3k", 0.8294, 0.1706, 0.5]], "relaxed_in": "r²SCAN", "starting_structure": "a calculated one, made by putting other elements into a structure from the Materials Project or the Crystallography Open Database and relaxing it with the learned potential PET-OMat"}, "ground_state": {"method": "r²SCAN", "program": "dft", "energy_above_hull_meV_per_atom": 11, "magnetic_order": "none"}, "notes_on_the_results": {"notes": ["With the transitions between bands, the lowest plasmon lies at 11.90 eV, where the mean ε₁ rises through zero and ε₂, with the free electrons' part, is 0.13.", "The mean ε₂ of the transitions between bands is already over 1 at 0.3 eV, the lowest energy that is looked at, so no onset is given. A clear window, in which it stays under 1 just above the plasmon, is looked for only where the plasmon lies under 5 eV.", "The absorption of a small sphere of it in water has no strong, clear peak between 0.5 and 5 eV, but rises to 128 μm² per μm³ by 5 eV. The sphere's plasmon needs ε₁ near −3.5 and a small ε₂."]}, "run_times": {"this_property": ["r²SCAN single point with independent-particle optics (11 atoms, 320 k-points, 143 bands, k·p interpolation between the k-points): 80 s on 4 vCPUs (AMD EPYC)."]}}